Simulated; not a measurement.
{"formula": "MgPd4Pt", "space_group": "Cmmm", "property": "plasma frequency and Fermi velocity", "method": {"name": "r²SCAN", "program": "The DFT code and BoltzTraP2 26.3.1", "known_error": "In our tests on 28 metals, its plasma frequencies missed the measured ones by 13% in the median and were mostly too high, most of all in the magnets Fe and FeSn, at 1.7 and 2.6 times the measured."}, "notes": ["BoltzTraP2 interpolated the bands from 2448 irreducible k-points. The sums over the Fermi surface are at 300 K, without spin–orbit coupling. The plasma frequency is Drude's, unscreened. All electrons are taken to have one mean free path λ, which isn't calculated. Correlations that make electrons heavier are left out."], "structure": {"cell": {"a": 3.918, "b": 11.72, "c": 3.935}, "sites": [["Mg", "2a", 0, 0, 0], ["Pd", "4i", 0, 0.3356, 0], ["Pd", "4j", 0, 0.167, 0.5], ["Pt", "2c", 0.5, 0, 0.5]], "relaxed_in": "r²SCAN", "starting_structure": "a calculated one from the Alexandria database"}, "values": {"plasma_frequency_eV": 4.44, "rms_fermi_velocity_1e5_m_per_s": 3.25, "resistivity_times_mean_free_path_1e-16_ohm_m2": 10.4, "lowest_plasma_frequency_eV": 4.06, "highest_plasma_frequency_eV": 4.67, "resistivity_times_mean_free_path_along_best_axis_1e-16_ohm_m2": 9.39, "resistivity_times_mean_free_path_along_worst_axis_1e-16_ohm_m2": 12.5}, "ground_state": {"method": "r²SCAN", "program": "dft", "energy_above_hull_meV_per_atom": 3, "magnetic_order": "none"}, "notes_on_the_results": {"notes": ["The plasma frequency is 4.67 eV along a, 4.57 along c and 4.06 along b, with a root mean square of 4.44. On their own k-mesh, these sums have 1.08 states per eV and atom at the Fermi level.", "The resistivity times λ is 9.39 × 10⁻¹⁶ Ω m² along a, 9.68 along c and 12.5 along b, with a harmonic mean of 10.4."]}, "run_times": {"this_property": ["r²SCAN single point with band energies, 4 runs (6 atoms, 480 k-points): from 18 s (bands at 149 k-points) to 24 s (bands at 320 k-points) on 4 vCPUs (AMD EPYC), summing to 84 s.", "r²SCAN single point with band energies, 4 runs (6 atoms, 480 k-points): from 10 s (bands at 375 k-points) to 14 s (bands at 1,224 k-points) on 16 vCPUs (AMD EPYC), summing to 51 s.", "BoltzTraP2, band interpolation and Boltzmann transport, 4 runs (6 atoms): from 15 s (7 bands, 149 irreducible k-points) to 48 s (6 bands, 2,448 irreducible k-points) on 4 vCPUs (AMD EPYC), summing to 96 s.", "Together these used 26 vCPU-minutes."]}}